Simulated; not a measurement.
{"formula": "Ce3Si2", "space_group": "P4/mbm", "property": "relaxed structure and formation energy", "method": {"name": "r²SCAN", "program": "dft", "known_error": "On alloys and other crystals with few anions or none in our tests, it missed measured formation enthalpies by 0.05 eV per atom and volumes by 1.5% on average. Its competing phases and elements may have used any of our builds."}, "notes": ["A learned potential took the relaxation's first steps, and DFT finished it. No distortion of lower symmetry was looked for, except any that an order of spins or orbitals brings, so the crystal may be unstable against one.", "The states at the Fermi level are averaged over about 0.1 eV.", "A label such as Ce1 counts that element's sites, in the structure's order.", "The formation energy is relative to fcc Ce and diamond Si.", "r²SCAN leaves the 4f electron of trivalent Ce at the Fermi level, which can make an insulator a metal. A partly filled 4f shell has several states in r²SCAN, and a calculation can end in one that is up to 0.1 eV per atom above the lowest.", "r²SCAN can give a metal moments that are too large, or that the real one lacks, and can choose the wrong order.", "The moment on Ce is the spin alone, without the orbital moment, which opposes the spin and is usually larger."], "caution": "Some of these results are doubtful; see the notes after them.", "values": {"formation_energy_eV_per_atom": -0.644, "energy_above_hull_meV_per_atom": 17, "cohesive_energy_eV_per_atom": 4.89, "band_gap_eV": 0.0, "states_at_fermi_level_per_eV_per_atom": 1.16, "unenhanced_sommerfeld_coefficient_mJ_per_K2_per_mol_of_atoms": 2.73, "density_g_per_cm3": 6.14, "volume_Å3_per_atom": 25.76, "magnetic_order": "ferrimagnetic", "kind_of_order_is_decided_in_this_method": false, "net_moment_μB_per_formula_unit": 1.04, "dimensions_of_bonding": 3, "is_polar": false, "nearest_neighbours_Å": {"Si–Si": 2.44, "Ce–Si": 3.14}, "neighbours": {"Ce1": "4 Si at 3.15 Å and 8 Ce at 3.57 Å", "Ce2": "6 Si (4 at 3.14 and 2 at 3.15 Å) and 5 Ce (4 at 3.57 and 1 at 3.92 Å)", "Si": "1 Si at 2.44 Å and 8 Ce (4 at 3.14 and 4 at 3.15 Å)"}, "lowest_mixture_of_other_formulas": [{"formula": "Ce5Si3", "space_group": "I4/mcm", "share_of_atoms": 0.64, "formation_energy_eV_per_atom": -0.633, "structure_is_from": "the Materials Project"}, {"formula": "Ce5Si4", "space_group": "P4_12_12", "share_of_atoms": 0.36, "formation_energy_eV_per_atom": -0.711, "structure_is_from": "the Materials Project"}], "energy_above_that_mixture_meV_per_atom": 17}, "measured": ["Measured: density 5.979 g/cm³ (X-ray)."], "structure": {"cell": {"a": 7.793, "c": 4.241}, "sites": [["Ce", "2a", 0, 0, 0], ["Ce", "4h", 0.178, 0.678, 0.5], ["Si", "4g", 0.3893, 0.8893, 0]], "relaxed_in": "r²SCAN", "before_relaxation": {"source": "a calculated one from the Materials Project", "space_group": "P4/mbm", "cell": {"a": 7.802, "c": 4.253}, "sites": [["Ce", "2a", 0, 0, 0], ["Ce", "4h", 0.1783, 0.6783, 0.5], ["Si", "4g", 0.3898, 0.8898, 0]]}}, "notes_on_the_results": {"notes": ["The hull is built from a list of measured and predicted phases of these elements, in the same method. Most of those were relaxed by a learned potential and then loosely by DFT, which in a few left the potential's cell as it was. Where a further search of such a phase's structure and magnetic order ended lower and lowers the hull, that result counts.", "Another structure of this formula, one from our own calculations in space group Cmc2_1, lies 3 meV per atom above the crystal, which counts as a tie, and has nearly the same volume.", "The relaxed crystal is itself among the listed phases, one from the Materials Project, and the Materials Project or the COD lists a sample in its space group.", "The magnetic order is undecided, since the lowest states are too close to rank with confidence.", "In its magnetic order, a distortion strains the crystal by up to 0.3% and shifts atoms by up to 0.02 Å, which is averaged out in the structure that is given."]}, "run_times": {"relaxation_and_ground_state": ["r²SCAN single point, 6 runs (10 atoms): from 44 s (225 k-points, light settings) to 2.5 min (225 k-points, spin-polarised, light settings) on 4 vCPUs (AMD EPYC), summing to 11 min.", "r²SCAN single point, 22 runs (spin-polarised): from 39 s (20 atoms, 96 k-points, light settings) to 12 min (20 atoms, 90 k-points, light settings) on 16 vCPUs (AMD EPYC), summing to 55 min.", "r²SCAN relaxation, 3 runs (spin-polarised): from 67 s (10 atoms, 160 k-points, 2 steps) to 23 min (20 atoms, 192 k-points, 4 steps) on 16 vCPUs (AMD EPYC), summing to 27 min.", "r²SCAN relaxation, 2 runs (20 atoms, spin-polarised, 5 steps): 31 min (80 k-points) and 35 min (84 k-points) on 32 vCPUs (AMD EPYC).", "r²SCAN relaxation, with its SCF unconverged, 2 runs (20 atoms, spin-polarised): 4.5 min (80 k-points) and 7.6 min (84 k-points) on 16 vCPUs (AMD EPYC).", "r²SCAN single point with band energies (20 atoms, 192 k-points, bands at 148 k-points, spin-polarised): 8.1 min on 16 vCPUs (AMD EPYC).", "Together these used 63 vCPU-hours."]}}